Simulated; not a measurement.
{"formula": "EuF2", "space_group": "Fm-3m", "property": "relaxed structure and ground state", "method": {"name": "vdW-DF-cx", "program": "VASP 6.6.1", "in_general": "The crystal is relaxed with density functional theory in VASP, a plane-wave PAW code, using vdW-DF-cx, a nonlocal van der Waals functional, with spin. DFT starts from a learned potential's guess (PET-MAD or PET-OMat) where that lies near the starting structure, and from the starting structure too where the guess goes far. A few collinear magnetic orders are tried wherever a moment survives, and the relaxation keeps the starting symmetry unless such an order lowers it. All this is at 0 K, for perfectly ordered crystals, without zero-point energy, spin–orbit coupling or a Hubbard U. VASP gives the energies, forces and stresses, and our own optimiser moves the atoms and the cell, with the stress corrected for the finite cutoff.", "caveats": ["The ground state's runs didn't search the filling of the open d or f shell, so a state of lower energy, perhaps with a gap, may have been missed."]}, "caution": "Some of these results are doubtful; see the notes after them.", "values": {"volume_Å3_per_atom": 16.18, "density_g_per_cm3": 6.5, "formation_energy_eV_per_atom": -3.832, "band_gap_eV": 0.0, "magnetic_order": "ferromagnetic", "net_spin_moment_μB_per_formula_unit": 7.0, "largest_atomic_spin_moment_μB": 6.71}, "structure": {"cell": {"a": 5.791}, "sites": [["Eu", "4a", 0, 0, 0], ["F", "8c", 0.25, 0.25, 0.25]], "relaxed_in": "vdW-DF-cx", "starting_structure": "a measured one from the Crystallography Open Database", "before_relaxation": {"space_group": "Fm-3m", "cell": {"a": 5.796}, "sites": [["Eu", "4a", 0, 0, 0], ["F", "8c", 0.25, 0.25, 0.25]]}}, "measured": ["Measured at an unlisted temperature: a = 5.796 Å (Naturwissenschaften 26, 495, 1938; COD 1010395). Cells that old were often given in kX units, and so may be 0.2% too short. The relaxed volume is 0.3% smaller."], "notes_on_the_results": {"notes": ["Relaxed EuF₂: space group Fm-3m, 3 atoms in the primitive cell, 16.18 Å³ per atom, 6.50 g/cm³", "Neighbours: Eu has 8 F at 2.51 Å [EuF₈ cube]. F has 4 Eu at 2.51 Å.", "Formation energy: −3.832 eV per atom, from bcc Eu (space group Im-3m, antiferromagnetic in vdW-DF-cx) and F₂ molecules.", "Magnetism: ferromagnetic, with a net moment of 7.00 μB per formula unit (μ₀M = 1.680 T). The moments within atomic spheres, whose radii are about 0.4 of each atom's shortest bond and so grow with it, are Eu 6.71 μB.", "This is the lowest state found from 12 collinear starts. On the structure relaxed from parallel spins, rougher runs with fewer k-points give the states these energies in meV per Eu, by the share of Eu–Eu pairs that are opposed: parallel, 0; 2/3 at 4.10 Å and 1/3 at 5.79 Å, +6.3; 2/3 at 4.10 Å and none at 5.79 Å, +7.4; half at 4.10 Å and all at 5.79 Å, +8.9. With the full k-points, and relaxed only where that promised a gain, the best other state lies 10.7 meV per Eu higher.", "Band gap (vdW-DF-cx): none, as the valence and conduction bands overlap, by at least 0.09 eV. The density of states at the Fermi level, averaged over about 0.1 eV, is 0.24 per eV per atom. Its spin polarisation is 100%, in favour of the majority spin. It is a half-metal: the minority spin has a gap of 7.28 eV, with the Fermi level 7.05 eV above the gap's lower edge. But vdW-DF-cx puts europium's filled 4f states too high, which often closes a gap, and makes what is said of the two spins unreliable. The electrons here nearly fill whole bands, so the real crystal may well be a semiconductor."], "on_the_method": {"caveats": ["The density of states at the Fermi level, averaged over about 0.1 eV, is 0.24 per eV per atom. Its spin polarisation is 100%, in favour of the majority spin. It is a half-metal: the minority spin has a gap of 7.28 eV, with the Fermi level 7.05 eV above the gap's lower edge. But vdW-DF-cx puts europium's filled 4f states too high, which often closes a gap, and makes what is said of the two spins unreliable."]}}, "run_times": {"this_calculation": ["VASP, vdW-DF-cx single point, 18 runs (spin-polarised): from 24 s (3 atoms, 6×6×6 k-mesh, light settings) to 9.1 min (12 atoms, 864 k-points) on 16 vCPUs, summing to 24 min.", "The learned potential PET-OMat, finite-difference Hessian to precondition DFT's relaxation, 3 runs (3 atoms): 10 to 12 s each on 4 vCPUs (Intel Xeon), summing to 32 s.", "VASP, vdW-DF-cx relaxation, 3 runs (3 atoms, spin-polarised, 3 steps): from 87 s (432 k-points) to 3.3 min (3,456 k-points) on 16 vCPUs (AMD EPYC), summing to 6.8 min.", "VASP, vdW-DF-cx single point with band energies (3 atoms, 3,456 k-points, bands at 361 k-points, spin-polarised): 2.1 min on 16 vCPUs (AMD EPYC).", "Together these used 8.9 vCPU-hours."]}}